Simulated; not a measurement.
{"formula": "Ba3SnP4", "space_group": "Pnma", "property": "electric field gradients and quadrupole couplings", "method": {"name": "r²SCAN+rVV10", "program": "dft", "known_error": "In our tests on 74 crystals, 83 quadrupole couplings of various elements lay typically 10% from the measured ones, and within 25% four times in five, though small ones can be far off."}, "notes": ["The gradients are for atoms at rest. Vzz is the tensor's principal value of largest size. A coupling is the size of eQVzz/h, for the isotope's tabulated quadrupole moment Q (Stone, IAEA, INDC(NDS)-0833, 2021). A site's number counts its element's sites in the structure's order.", "Spin–orbit coupling is left out, which can move the gradients at and beside Sn. In our tests it moved some heavy elements' by next to nothing, and Bi's in Bi₂Se₃ by over half."], "caution": "Some of these results are doubtful; see the notes after them.", "values": {"sites": {"Ba1": {"Vzz_1e21_V_per_m2": -8.72, "asymmetry": 0.57, "Vzz_axis": "at 41° to its shortest bond (to P)", "isotope": "137Ba", "quadrupole_coupling_size_MHz": 49.7, "highest_NQR_line_MHz": 26.2}, "Ba2": {"Vzz_1e21_V_per_m2": 12.5, "asymmetry": 0.34, "Vzz_axis": "at 69° to its shortest bond (to P)", "isotope": "137Ba", "quadrupole_coupling_size_MHz": 71.6, "highest_NQR_line_MHz": 36.5}, "Sn": {"Vzz_1e21_V_per_m2": 10.6, "asymmetry": 0.79}, "P1": {"Vzz_1e21_V_per_m2": 7.66, "asymmetry": 0.23}, "P2": {"Vzz_1e21_V_per_m2": 8.58, "asymmetry": 0.26}, "P3": {"Vzz_1e21_V_per_m2": 8.27, "asymmetry": 0.97}}}, "structure": {"cell": {"a": 8.602, "b": 10.89, "c": 10.03}, "sites": [["Ba", "4c", 0.1631, 0.25, 0.093], ["Ba", "8d", 0.0496, 0.5495, 0.313], ["Sn", "4c", 0.2719, 0.25, 0.546], ["P", "4c", 0.0325, 0.25, 0.4077], ["P", "4c", 0.1928, 0.25, 0.7821], ["P", "8d", 0.1163, 0.5349, 0.9696]], "relaxed_in": "r²SCAN+rVV10", "starting_structure": "a calculated one from the Alexandria database"}, "ground_state": {"method": "r²SCAN+rVV10", "program": "dft", "energy_above_hull_meV_per_atom": 37, "magnetic_order": "none"}, "notes_on_the_results": {"notes": ["Where the asymmetry is near 1, Vzz's sign and axis say little.", "The remaining notes are on the crystal's structure and ground state.", "At its size, the gap in r²SCAN+rVV10 is typically 20 to 40% too narrow, by our tests, and can be under half the real one."]}, "run_times": {"this_property": ["r²SCAN+rVV10 single point with electric field gradients (32 atoms, 54 k-points): 23 s on 16 vCPUs (AMD EPYC)."]}}